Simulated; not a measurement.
{"formula": "CdFeF5", "space_group": "C2/c", "property": "effective masses", "method": {"name": "r²SCAN+U without spin–orbit coupling or phonons, as the bare bands' conductivity masses, averaged over each edge's carriers at 300 K", "program": "The DFT code and BoltzTraP2 26.3.1"}, "notes": ["A carrier's mass is the harmonic mean over directions.", "The distance to the next band is the least at one k-point, among the states within 0.1 eV of the edge.", "The masses are averaged over magnetic domains.", "The moments are held in their order, which a real crystal may have lost at 300 K. Another order, even of nearly the same energy, can halve or double a heavy mass.", "Values are capped at 50 mₑ. A heavier mass is only rough, and the interpolation's noise can make it far too light.", "These masses can depend strongly on the U, and with the same U two codes differed by a quarter in one of our tests. Real carriers in such a crystal may hop as small polarons, which are left out.", "The remaining notes are on the crystal's structure and ground state.", "In our tests on five chlorides and bromides, the gap in r²SCAN with a U was up to 1.5 eV too narrow. We have tested no fluoride, whose gap may be several eV too narrow.", "r²SCAN+U can choose the wrong magnetic order, or give one to a crystal that really has none."], "caution": "Some of these results are doubtful; see the notes after them.", "structure": {"cell": {"a": 8.922, "b": 6.45, "c": 7.613, "beta": 115.28}, "sites": [["Cd", "4e", 0, 0.4572, 0.25], ["Fe", "4a", 0, 0, 0], ["F", "4e", 0, 0.076, 0.25], ["F", "8f", 0.0195, 0.2971, 0.9745], ["F", "8f", 0.2333, 0.0318, 0.6226]], "relaxed_in": "r²SCAN+U (U = 2.5 eV on Fe)", "starting_structure": "a guess, made by putting other elements into another crystal's structure, and relaxing or resizing it with learned potentials"}, "values": {"electron_mass_mₑ": "over 50", "electron_masses_by_direction_mₑ": {"along c": "over 50", "along b": "over 50", "normal to the bc plane": "over 50"}, "electron_density_of_states_mass_mₑ": 34, "effective_density_of_conduction_states_at_300_K_per_cm3": 5e+21, "distance_to_the_next_conduction_band_of_its_spin_eV": 0.0, "hole_mass_mₑ": 1.8, "hole_masses_by_direction_mₑ": {"normal to the bc plane": 0.78, "along b": 3.2, "along c": 9.2}, "hole_density_of_states_mass_mₑ": 4.1, "effective_density_of_valence_states_at_300_K_per_cm3": 2.1e+20, "distance_to_the_next_valence_band_of_its_spin_eV": 0.32}, "ground_state": {"method": "r²SCAN+U", "program": "dft", "energy_above_hull_meV_per_atom": 33, "magnetic_order": "antiferromagnetic"}, "notes_on_the_results": {"notes": ["Electrons: 100 mₑ along c, 330 along b and 440 normal to the bc plane, with a harmonic mean of 200. Their density-of-states mass, with all bands and valleys, is 34.1 mₑ. At the edge's own wavevector, the next band of its spin lies 0.01 eV higher. Among the states within 0.1 eV of the edge, that vertical distance falls to zero.", "The magnetic cell is twice as large as the crystal's primitive cell. That folds the bands, so the next band can be the same one, brought from another wavevector."], "on_the_method": {"known_error": "We have no test on magnets or on bands as narrow as its electrons', whose masses depend strongly on the functional and the U, and whose real carriers often hop as small polarons."}}, "run_times": {"this_property": ["r²SCAN+U single point with band energies, 5 runs (28 atoms, 120 k-points, spin-polarised): from 39 s (bands at 263 k-points) to 1.8 min (bands at 320 k-points) on 16 vCPUs, summing to 5.8 min.", "BoltzTraP2, band interpolation and Boltzmann transport (28 atoms, 16 bands, 588 irreducible k-points): 12 s on 4 vCPUs (Intel Xeon).", "Together these used 94 vCPU-minutes."]}}